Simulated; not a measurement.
{"formula": "FrNi(CO3)2", "space_group": "R-3", "property": "plasma frequency and Fermi velocity", "method": {"name": "r²SCAN+U (U = 2.4 eV on Ni)", "program": "The DFT code and BoltzTraP2 26.3.1", "known_error": "In our tests on 28 metals, its plasma frequencies missed the measured ones by 13% in the median and were mostly too high, most of all in the magnets Fe and FeSn, at 1.7 and 2.6 times the measured."}, "notes": ["BoltzTraP2 interpolated the bands from 2004 irreducible k-points. The sums over the Fermi surface are at 300 K, without spin–orbit coupling. The plasma frequency is Drude's, unscreened. All electrons are taken to have one mean free path λ, which isn't calculated. Correlations that make electrons heavier are left out.", "These figures depend on the U, and this method can leave a real Mott insulator metallic.", "These are the figures of the magnetic order that is given, and can change much with that order.", "The remaining notes are on the crystal's structure and ground state.", "Nearly all the compounds of Fr from which the hull is built are copies of like elements' compounds, so a missing competing phase is likelier than usual.", "r²SCAN+U can choose the wrong magnetic order, or give one to a crystal that really has none."], "caution": "Some of these results are doubtful; see the notes after them.", "structure": {"cell": {"a": 4.808, "c": 21.534}, "sites": [["Fr", "3a", 0, 0, 0], ["Ni", "3b", 0, 0, 0.5], ["C", "6c", 0, 0, 0.2185], ["O", "18f", 0.0402, 0.2837, 0.2205]], "relaxed_in": "r²SCAN+U (U = 2.4 eV on Ni)", "starting_structure": "a guess, made by putting other elements into a known structure and scaling its cell"}, "values": {"plasma_frequency_eV": 1.24, "rms_fermi_velocity_1e5_m_per_s": 2.06, "resistivity_times_mean_free_path_1e-16_ohm_m2": 66.1, "lowest_plasma_frequency_eV": 0.14, "highest_plasma_frequency_eV": 1.51, "resistivity_times_mean_free_path_along_best_axis_1e-16_ohm_m2": 44.3, "resistivity_times_mean_free_path_along_worst_axis_1e-16_ohm_m2": null, "spin_polarisation_of_current_percent": 100}, "ground_state": {"method": "r²SCAN+U", "program": "dft", "energy_above_hull_meV_per_atom": 48, "magnetic_order": "ferromagnetic", "kind_of_order_is_decided_in_this_method": false}, "notes_on_the_results": {"notes": ["The plasma frequency is 1.51 eV in the ab plane and 0.14 along c, with a root mean square of 1.24.", "The resistivity times λ is 44.3 × 10⁻¹⁶ Ω m² in the ab plane and 4900 along c, with a harmonic mean of 66.1. A product of over 999 isn't given as a value, since it is only rough, and the k-mesh's noise can make it far too low.", "The mean plasma frequency is 1.24 eV for the majority spin and 0.00 eV for the minority spin, which add in squares. In these sums the two spins have 0.20 and 0.00 states per eV and atom. With one relaxation time, the current's spin polarisation is 100%, in favour of the majority spin.", "A plasma frequency under 0.2 eV may be mostly the k-mesh's noise.", "The remaining notes are on the crystal's structure and ground state.", "The magnetic order is undecided, since the lowest states are too close to rank with confidence.", "The crystal comes out as a metal with its U, which suits insulators: a U favours moments, and an order of charges or orbitals that would open a gap can be missed."]}, "run_times": {"this_property": ["r²SCAN+U single point with band energies, 6 runs (10 atoms, 600 k-points, spin-polarised): from 96 s (bands at 320 k-points) to 3.8 min (bands at 1,002 k-points) on 16 vCPUs (Intel Xeon), summing to 15 min.", "BoltzTraP2, band interpolation and Boltzmann transport, 3 runs (10 atoms, 3 bands): from 2 s (252 irreducible k-points) to 14 s (2,004 irreducible k-points) on 4 vCPUs (Intel Xeon), summing to 19 s.", "Together these used 3.9 vCPU-hours."]}}